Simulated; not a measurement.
{"formula": "Na3CeNp2N6", "space_group": "C2/m", "property": "magnetic ground state among collinear orders", "method": {"name": "r²SCAN", "program": "dft", "known_error": "On compounds of Ce, Yb and the actinides in our tests, it told rightly whether a magnet has a net moment or is an antiferromagnet in 29 of 41, and gave moments to 30 of 43 that have no magnetic order."}, "notes": ["The moments are spins alone, and a site's is that within a sphere whose radius is about 0.4 of its atom's shortest bond.", "A label such as N1 counts that element's sites, in the structure's order.", "The values with spin–orbit coupling rest on a further run, with no atom moved and the spins started along c. All the others leave it out. A small change in an actinide's spin doesn't show that the coupling matters little.", "r²SCAN leaves the 4f electron of trivalent Ce at the Fermi level, which can make an insulator a metal. A partly filled 4f shell has several states in r²SCAN, and a calculation can end in one that is up to 0.1 eV per atom above the lowest.", "A partly filled 5f shell has several states in r²SCAN, and a calculation can end in one that is up to 0.1 eV per atom above the lowest, with another gap and another ranking of the magnetic orders. In our tests, r²SCAN's volumes for metals with moments on uranium, plutonium or americium ran from 6% too small to 15% too large.", "The moments on neptunium are the spins alone, without the orbital moment, which opposes the spin and is usually as large or larger. The real moments on neptunium, and their order, may be quite different, and in many such metals they vanish.", "DFT can miss strong correlation in the 5f bands of neptunium, so the real states at the Fermi level may be quite different.", "r²SCAN can give a metal moments that are too large, or that the real one lacks, and can choose the wrong order."], "caution": "Some of these results are doubtful; see the notes after them.", "values": {"magnetic_order": "antiferromagnetic", "kind_of_order_is_decided_in_this_method": true, "net_moment_μB_per_formula_unit": 0.0, "site_moments_μB": {"Np": [1.46, -1.46], "N1": [0.09, -0.09], "N3": [0.08, -0.08]}, "with_spin_orbit": {"sizes_of_spin_moments_μB": {"Np": 1.28}}, "without_it_on_the_same_k_points": {"sizes_of_spin_moments_μB": {"Np": 1.46}}, "list_of_orders": [{"order": "the ground state's order (spins opposed in all of the Np–Np pairs at 3.46 Å, none at 5.96 Å, all at 5.97 Å and none at 6.02 Å)", "energy_meV_per_magnetic_atom": -8.0}, {"order": "spins opposed in all of the Np–Np pairs at 3.46 Å, all at 5.96 Å, all at 5.97 Å and all at 6.02 Å", "energy_meV_per_magnetic_atom": -7.6}, {"order": "spins opposed in all of the Np–Np pairs at 3.46 Å, none at 5.96 Å, none at 5.97 Å and all at 6.02 Å", "energy_meV_per_magnetic_atom": -0.4}, {"order": "parallel spins", "energy_meV_per_magnetic_atom": 0}]}, "structure": {"cell": {"a": 14.776, "b": 3.573, "c": 7.006, "beta": 102.83}, "sites": [["Na", "2a", 0, 0, 0], ["Na", "4i", 0.329, 0, 0.6608], ["Ce", "2c", 0, 0, 0.5], ["Np", "4i", 0.3315, 0, 0.1674], ["N", "4i", 0.1559, 0, 0.6228], ["N", "4i", 0.1891, 0, 0.0609], ["N", "4i", 0.4722, 0, 0.2584]], "relaxed_in": "r²SCAN", "starting_structure": "a calculated one from the Alexandria database"}, "ground_state": {"method": "r²SCAN", "program": "dft", "energy_above_hull_meV_per_atom": 6}, "notes_on_the_results": {"notes": ["By their coarse meshes of k-points, the list's energies can be several meV off.", "Spins are opposed in all of the Np–Np pairs at 3.46 Å and in none at 3.57 Å. The spins form alternating (101) layers, 2.9 Å apart.", "This is the lowest state found from 13 collinear starts. The list's distances and energies, per Np, are from rougher runs with fewer k-points, on the structure relaxed from parallel spins. With the full k-points, and relaxed only where that promised a gain, this state lies 7.9 meV per Np below parallel spins. Relaxing this order promised next to no gain, so its structure is the one to which the parallel start relaxed. The list leaves out further states, from 0.0 up."]}}